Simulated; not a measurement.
{"material": "amorphous Si₈₈Ti₁₂ oxide", "family": "silicate glasses and oxynitrides", "design": {"base": "Si", "second": "Ti", "second_percent": 12, "third": null, "third_percent": 0, "fourth": null, "fourth_percent": 0, "nitrogen": 0}, "nominal_atomic_percent": {"O": 66.67, "Si": 29.33, "Ti": 4.0}, "method": "The learned potential PET-MAD-S 1.6 cooled 6 melts of about 99 atoms (starting temperature 4200 to 4500 K) at 91 to 99 K/ps, with its pressure corrected to DFT's, to 45% of their starting temperature, and then to 300 K in a few ps. r²SCAN+rVV10 then relaxed each glass's atoms and volume at 0 K. Springs kept the hot anions from pairing. So fast a quench leaves more disorder than a real glass has, and the composition may really crystallise or unmix. VASP then calculated the cells in r²SCAN+rVV10 at one k-point, without spin. A cell counts as relaxed if no force is over 0.15 eV/Å. A learned potential proposes how the ions follow a strain or a field, and directions in which it slides are pinned. That can leave one cell's modulus a fifth too high. The moduli are Voigt's averages, an upper bound. Neighbours are counted within 1.32 times the cation's usual distance to its three nearest anions, and their means are over the cations. The mean bond length averages each kind of bond's median. The formation energy is from the elements' crystals and molecules, whose runs had their own cutoff and k-meshes, with no correction. The electrons' responses are plain r²SCAN's. The spectrum is VASP's, of independent electrons on a 2×2×2 mesh, with the empty bands raised by HSE06's shift. Tauc's line is fitted where α is 30,000 to 100,000 per cm, and no gap is given where it ends well below the cells' lowest transitions. The index is at 633 nm, from ε∞ in a finite field, with that spectrum's dispersion.", "check_against_measurements": {"summary": "Against measurements on dense films and bulk glasses of oxides and oxynitrides, this method's mean error, and its root-mean-square error in a change, were: density 1% low and 5% (45 cases); Young's modulus 18% low and 21% (29 cases); index 1% high and 3% (34 cases); dielectric constant κ 3% low and 37% (76 cases); Tauc gap 13% low and 23% (31 cases, and 1 with no value). Over amorphous materials of all sorts, they were 1% high and 2% for 50 bond lengths, and 1% high and 13% for 53 coordination numbers. No formation energy or thermal conductivity was compared.", "properties": {"density": {"bar": "met", "least_change_taken_as_resolved": "12%"}, "Young's modulus": {"bar": "missed, with an error in a change of 21% (23% among films), against a bar of 11% and 64% for predicting no change", "least_change_taken_as_resolved": "26%"}, "refractive index": {"bar": "missed, with an error in a change of 4.1% among films, against a bar of 3.5% and 19% for predicting no change", "least_change_taken_as_resolved": "7%"}, "dielectric constant κ": {"bar": "missed, with an error in a change of 37% (45% among films), against a bar of 15% and 90% for predicting no change", "least_change_taken_as_resolved": "45%"}, "Tauc gap": {"bar": "missed, with an error in a change of 23%, against a bar of 9% and 39% for predicting no change", "least_change_taken_as_resolved": "26%"}, "mean bond length": {"bar": "missed, with an error in a change of 2.7% among films, against a bar of 2% and 22% for predicting no change", "least_change_taken_as_resolved": "4%"}, "mean coordination number": {"bar": "missed, with an error in a change of 13% (15% among films), against a bar of 10% and 69% for predicting no change", "least_change_taken_as_resolved": "17%"}}}, "density_g_per_cm3": {"mean": 2.436, "standard_error": 0.033, "cells": 5}, "youngs_modulus_gpa": {"mean": 70.371, "standard_error": 4.265, "cells": 5}, "refractive_index": {"mean": 1.557, "standard_error": 0.016, "cells": 3}, "static_dielectric_constant": {"mean": 4.687, "standard_error": 0.295, "cells": 3}, "tauc_gap_ev": {"mean": 5.174, "standard_error": 0.235, "cells": 3}, "mean_coordination": {"mean": 4.048, "standard_error": 0.023, "cells": 5}, "mean_bond_length_angstrom": {"mean": 1.648, "standard_error": 0.002, "cells": 5}, "formation_energy_ev_per_atom": {"mean": -2.997, "standard_error": 0.007, "cells": 5}, "reuss_lower_bound_on_youngs_modulus_gpa": 64.536, "neighbours": {"O": {"Si": {"number": 1.761, "median_distance_angstrom": 1.621}, "Ti": {"number": 0.264, "median_distance_angstrom": 1.83}}, "Si": {"O": {"number": 4.007, "median_distance_angstrom": 1.621}}, "Ti": {"O": {"number": 4.35, "median_distance_angstrom": 1.83}}}, "spectrum": {"note": "Near and below the gap it includes the defect states that so fast a quench leaves.", "photon_energy_ev": [4.2, 4.7, 5.2, 5.7, 6.2, 6.7, 7.2, 7.7, 8.2], "epsilon_2": [0.0, 0.0, 0.028, 0.325, 0.736, 0.807, 0.716, 0.762, 0.752]}, "notes_on_the_results": {"remarks": ["1 of the 6 melts ended with a void, as over 6% of its volume lies over 2.5 Å from any atom, and is left out.", "HSE06's highest filled and lowest empty levels at Γ, which may be a defect's, lie 5.13, 5.18, 5.48 eV apart in the cells. It puts the six levels on each side of the gap 1.35 eV further apart, on average, than r²SCAN does.", "Tauc's line is fitted to the cells' mean r²SCAN spectrum of independent electrons, raised by that much, where α is 30,000 to 100,000 cm⁻¹. α first reaches 10,000 cm⁻¹ at 5.45 eV and 100,000 cm⁻¹ at 5.95 eV.", "The cells' own indices are 1.556, 1.585, 1.531, and those cells' mean density is 2.430 g/cm³."]}, "run_times": ["melt and quench on the learned potential PET-MAD-S 1.6 (with VASP's single points, to correct its pressure), 6 runs (99 atoms): 4,666 to 8,478 s each on 4 vCPUs (AMD EPYC).", "r²SCAN+rVV10 relaxation in VASP, 6 runs (99 atoms): 265 to 2,709 s each on 16 vCPUs (AMD EPYC, Intel Xeon).", "r²SCAN response to a field in VASP, 4 runs (99 atoms): 759 to 1,898 s each on 16 vCPUs (AMD EPYC, Intel Xeon).", "r²SCAN response to a field in VASP (again, by damped steps, as the Born charges had missed their sum rule), 4 runs (99 atoms): 1,557 to 2,260 s each on 16 vCPUs (AMD EPYC, Intel Xeon).", "r²SCAN+rVV10 force constants in VASP, 4 runs (99 atoms): 568 to 784 s each on 16 vCPUs (AMD EPYC, Intel Xeon).", "r²SCAN+rVV10 elastic constants in VASP, 6 runs (99 atoms): 838 to 3,822 s each on 16 vCPUs (AMD EPYC, Intel Xeon).", "HSE06 levels in VASP, 4 runs (99 atoms): 162 to 326 s each on 16 vCPUs (AMD EPYC, Intel Xeon).", "r²SCAN optical spectrum in VASP, 4 runs (99 atoms): 366 to 592 s each on 16 vCPUs (AMD EPYC, Intel Xeon)."]}